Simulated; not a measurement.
{"formula": "Ra2UO3N", "space_group": "Immm", "property": "band gap", "method": {"name": "HSE06, without phonons or spin–orbit coupling", "program": "dft", "known_error": "We have no test on such magnets, and in our tests on four magnetic dioxides of actinides HSE06 missed the measured gap by 0.3 eV on average."}, "notes": ["Whether the gap is direct is judged in the zone of the magnetic cell, which is twice as large as the crystal's primitive cell and folds its bands.", "Spin–orbit coupling, which is left out, splits a partly filled f shell, and may change this gap markedly.", "The remaining notes are on the crystal's structure and ground state.", "Nearly all the compounds of Ra from which the hull is built are copies of like elements' compounds, so a missing competing phase is likelier than usual.", "A partly filled 5f shell has several states in r²SCAN, and a calculation can end in one that is up to 0.1 eV per atom above the lowest, with another gap and another ranking of the magnetic orders.", "The ground state's moments on uranium are the spins alone, without the orbital moments that spin–orbit coupling brings. The real moments on uranium, and their order, may be quite different, or they may vanish.", "r²SCAN puts the filled 5f levels of uranium too high and the empty ones too low, so the real gap may be much wider than r²SCAN's, as it was by 1.5 to 2 eV in our tests of three dioxides.", "r²SCAN can choose the wrong magnetic order, or give one to a crystal that really has none."], "structure": {"cell": {"a": 4.341, "b": 4.466, "c": 14.029}, "sites": [["Ra", "4i", 0, 0, 0.353], ["U", "2a", 0, 0, 0], ["O", "2d", 0.5, 0, 0.5], ["O", "4i", 0, 0, 0.1563], ["N", "2b", 0, 0.5, 0.5]], "relaxed_in": "r²SCAN", "starting_structure": "a guess, made by putting other elements into another crystal's structure, with its cell estimated from like compounds, by learned potentials and a fit to DFT's volumes"}, "values": {"band_gap_eV": 3.15, "gap_type": "indirect", "least_direct_gap_eV": 3.18, "band_gap_with_spin_orbit_eV": null}, "ground_state": {"method": "r²SCAN", "program": "dft", "energy_above_hull_meV_per_atom": 0, "band_gap_eV": 1.41, "band_gap_with_spin_orbit_eV": 1.15, "magnetic_order": "antiferromagnetic"}, "notes_on_the_results": {"notes": ["HSE06 with spin–orbit coupling isn't set up here for magnets. The change that the coupling makes in r²SCAN would leave a gap of 2.89 eV, but what it does to this partly filled shell there needn't hold in HSE06."]}, "run_times": {"this_property": ["HSE06 single point with band energies, 2 runs (14 atoms, 32 k-points, bands at 3 k-points, spin-polarised): 7.1 to 7.3 min each on 32 vCPUs (Intel Xeon).", "PBEsol+U single point, 2 runs (14 atoms, 12 k-points, spin-polarised): 16 to 17 s each on 4 vCPUs (Intel Xeon).", "PBEsol+U search for the lowest filling of the orbitals (14 atoms, 12 k-points, spin-polarised, light settings): 13 s on 4 vCPUs (Intel Xeon).", "Together these used 7.7 vCPU-hours."]}}